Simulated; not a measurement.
{"formula": "Ca5PdIn4", "space_group": "P4/mmm", "property": "plasma frequency and Fermi velocity", "method": {"name": "r²SCAN", "program": "The DFT code and BoltzTraP2 26.3.1", "known_error": "In our tests on 28 metals, its plasma frequencies missed the measured ones by 13% in the median and were mostly too high, most of all in the magnets Fe and FeSn, at 1.7 and 2.6 times the measured."}, "notes": ["BoltzTraP2 interpolated the bands from 1368 irreducible k-points. The sums over the Fermi surface are at 300 K, without spin–orbit coupling. The plasma frequency is Drude's, unscreened. All electrons are taken to have one mean free path λ, which isn't calculated. Correlations that make electrons heavier are left out."], "structure": {"cell": {"a": 3.733, "c": 19.236}, "sites": [["Ca", "1a", 0, 0, 0], ["Ca", "2g", 0, 0, 0.2079], ["Ca", "2g", 0, 0, 0.4137], ["Pd", "1d", 0.5, 0.5, 0.5], ["In", "2h", 0.5, 0.5, 0.1046], ["In", "2h", 0.5, 0.5, 0.3108]], "relaxed_in": "r²SCAN", "starting_structure": "a calculated one from the Alexandria database"}, "values": {"plasma_frequency_eV": 5.64, "rms_fermi_velocity_1e5_m_per_s": 8.39, "resistivity_times_mean_free_path_1e-16_ohm_m2": 13.8, "lowest_plasma_frequency_eV": 5.29, "highest_plasma_frequency_eV": 5.8, "resistivity_times_mean_free_path_along_best_axis_1e-16_ohm_m2": 13.0, "resistivity_times_mean_free_path_along_worst_axis_1e-16_ohm_m2": 15.9}, "ground_state": {"method": "r²SCAN", "program": "dft", "energy_above_hull_meV_per_atom": 40, "magnetic_order": "none"}, "notes_on_the_results": {"notes": ["The plasma frequency is 5.80 eV in the ab plane and 5.29 along c, with a root mean square of 5.64. On their own k-mesh, these sums have 0.46 states per eV and atom at the Fermi level.", "The resistivity times λ is 13.0 × 10⁻¹⁶ Ω m² in the ab plane and 15.9 along c, with a harmonic mean of 13.8."]}, "run_times": {"this_property": ["r²SCAN single point with band energies (10 atoms, 162 k-points, bands at 45 k-points): 20 s on 4 vCPUs (AMD EPYC).", "r²SCAN single point with band energies, 8 runs (10 atoms, 162 k-points): from 10 s (bands at 100 k-points) to 39 s (bands at 1,368 k-points) on 16 vCPUs (AMD EPYC), summing to 3.3 min.", "BoltzTraP2, band interpolation and Boltzmann transport, 5 runs (10 atoms, 9 bands): from 18 s (45 irreducible k-points) to 24 s (546 irreducible k-points) on 4 vCPUs (AMD EPYC), summing to 1.8 min.", "Together these used 61 vCPU-minutes."]}}